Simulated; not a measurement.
{"formula": "Rb2MgThTe4", "space_group": "P2/m", "property": "Bader charges", "method": {"name": "r²SCAN+rVV10, with Bader's analysis of the density", "program": "our DFT code", "known_error": "In our tests on over 100 crystals, our DFT code's and VASP's mean charges of an element differed by 0.01 e in the median, and by about 0.3 e at most, in perchlorates, where our DFT code's match a calculation with all the electrons."}, "notes": ["Sites are numbered by element in the order of the structure's list, and are given only where an element's atoms differ by 0.05 e or more.", "A Bader charge is not an oxidation state: in a salt it's usually smaller, and in an alloy it also counts how the atoms share the space.", "Our own script averages the atoms' charges, and gives any maximum of the density on a bond between two like atoms of a non-metal or metalloid to those atoms.", "The values leave out spin–orbit coupling.", "The remaining notes are on the crystal's structure and ground state.", "The gap in r²SCAN+rVV10 is typically 20 to 30% too narrow, by our tests.", "With spin–orbit coupling a gap in r²SCAN+rVV10 is usually too narrow, so it needn't be nearer the real one than the gap without."], "structure": {"cell": {"a": 7.736, "b": 4.538, "c": 8.853, "beta": 107.66}, "sites": [["Rb", "1a", 0, 0, 0], ["Rb", "1e", 0.5, 0.5, 0], ["Mg", "1f", 0, 0.5, 0.5], ["Th", "1g", 0.5, 0, 0.5], ["Te", "2m", 0.2235, 0, 0.6934], ["Te", "2n", 0.2602, 0.5, 0.2933]], "relaxed_in": "r²SCAN+rVV10", "starting_structure": "a calculated one from the Alexandria database"}, "values": {"mean_charges_e": {"Rb": 0.77, "Mg": 1.64, "Th": 2.08, "Te": -1.32}, "charges_of_unlike_sites_e": {"Te1": -1.37, "Te2": -1.27}, "mean_basin_volumes_Å3": {"Rb": 29.9, "Mg": 7.4, "Th": 24.0, "Te": 51.2}}, "ground_state": {"method": "r²SCAN+rVV10", "program": "our DFT code", "energy_above_hull_meV_per_atom": 32, "magnetic_order": "none"}, "run_times": {"this_property": ["Our DFT code, r²SCAN+rVV10 single point with Bader charges (8 atoms, 140 k-points): 14 s on 4 vCPUs (AMD EPYC)."]}}